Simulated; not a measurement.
{"formula": "Ba2MgWO6", "space_group": "Fm-3m", "property": "point defect", "of": {"defect": "Ba vacancy"}, "method": {"name": "r²SCAN supercell at one k-point, searched from several starting structures in PBEsol, corrected for its size, and set against HSE06's band edges", "program": "VASP 6.6.1, with our DFT code for the band edges and the permittivity, and pydefect 0.10.1 for the correction", "known_error": "This sort of defect wasn't checked systematically, but donors' levels deeper than 0.1 eV were 0.4 eV from measured ones on average, and anion vacancies' 0.6 eV, and localised holes were up to 0.8 eV too deep; formation energies were 0.5 eV off for Schottky and Frenkel pairs, nearly all in halides, and a like calculation of neutral oxygen vacancies was 0.8 eV off."}, "notes": ["At a charge of 0 or above, the vacancy's holes can bond the anions around it in many ways. So further starting structures brought those anions together, or moved one towards the empty site. The most promising new structures, if any, were also relaxed in r²SCAN, and count where it finds them clearly lower. A still lower one isn't ruled out.", "Only the nearest neighbours are listed, so longer bonds may be left out. In such a compound of W, HSE06's gap may be too wide as well as too narrow, and the levels' depths err with it. The edges' error also passes into the formation energies of charged states, and of those with a shallow or localised carrier.", "The remaining notes are on the crystal's structure and ground state.", "In a wide-gap oxide of Ti, V, Nb, Ta, Mo or W, the gap in r²SCAN is typically 0 to 15% below the measured edge of absorption, by our tests."], "caution": "Some of these results are doubtful; see the notes after them.", "structure": {"cell": {"a": 8.113}, "sites": [["Ba", "8c", 0.25, 0.25, 0.25], ["Mg", "4a", 0, 0, 0], ["W", "4b", 0.5, 0.5, 0.5], ["O", "24e", 0.262, 0, 0]], "relaxed_in": "r²SCAN", "starting_structure": "a measured one from the Crystallography Open Database"}, "values": {"host_band_gap_eV": 4.32, "stable_charges": [2, -1, -2], "further_charges_may_be_stable": true, "transition_levels": [{"charges": "+2/-1", "above_valence_band_eV": 0.71, "below_conduction_band_eV": 3.6}, {"charges": "-1/-2", "above_valence_band_eV": 1.07, "below_conduction_band_eV": 3.25, "kind": "hole localised at the defect"}], "formation_energy_with_fermi_level_at_valence_band_top_eV": {"+2": 2.6, "+1": 3.39, "0": 4.49, "-1": 4.74, "-2": 5.82}, "formation_energy_with_fermi_level_in_mid_gap_eV": 1.5, "growth_for_these_energies": {"favours_the_defect": "most", "chemical_potentials_from_elements_at_0_K_eV": {"Ba": -5.79}, "in_equilibrium_with": ["O₂ gas at 1000 K and 1 bar", "solid MgO from the Materials Project", "solid BaWO₄ from the Materials Project"]}, "opposite_growth": {"chemical_potentials_from_elements_at_0_K_eV": {"Ba": -1.15}, "in_equilibrium_with": ["elemental W", "solid MgO from the Materials Project", "solid BaO from the Materials Project"], "adds_to_formation_energy_eV": 4.64}, "unpaired_electrons": {"+2": 0, "-1": 1, "-2": 0}, "capture_of_a_carrier": {"charge_before": -1, "captures": "electron", "zero_phonon_line_eV": 3.25, "relaxation_energy_eV": 1.18, "mean_phonon_energy_meV": 49, "huang_rhys_factor": 23.8, "classical_barrier_to_nonradiative_capture_eV": 0.91, "emission_peak_if_radiative_eV": 2.07, "emission_width_at_300_K_eV": 0.66}}, "ground_state": {"method": "r²SCAN", "program": "our DFT code", "energy_above_hull_meV_per_atom": 0, "magnetic_order": "none"}, "notes_on_the_results": {"notes": ["Charges from +2 to −2 were calculated, in a supercell of 60 atoms whose images lie 9.9 Å apart. There, at one mean-value k-point, away from Γ, VASP relaxed 23 defect structures with PBEsol, and then, with r²SCAN, the best at each charge that the defect held. A relaxation stops, often at its first step in the second functional, once it is predicted to gain under 4 meV more in the first or 8 meV in the second, and that gain is counted. One that runs out of steps may have up to 50 meV left. The size correction (after Kumagai and Oba) uses a static permittivity of 21.", "Aligned by the mean electrostatic potential, HSE06's valence-band top lies 0.75 eV below r²SCAN's, and its conduction-band bottom 0.36 eV above r²SCAN's, whose gap is 3.21 eV with the supercell's settings. These values leave out spin–orbit coupling, which narrows the ground state's gap by 0.03 eV. Unless it is said below, a deep level stays put while those edges move, so its depth changes by that edge's shift.", "The level (+2/−1) takes more than one electron at once (negative U), and there the charge +1 lies 0.08 eV higher and 0 lies 0.46 eV higher. At the level (−1/−2) the hole is localised on a single O (one with 3 Ba, 1 Mg and 1 W neighbours). Its energy is taken from the orbital that it empties, in the distorted cell with that orbital filled, since r²SCAN would spread it out, and moves with the valence-band top from r²SCAN to HSE06.", "At a charge of −2, its 12 nearest O (at first 2.87 Å away) move about 0.05 Å outwards. At a charge of +2, one O atom nearby moves 2.1 Å towards the site, and then has 2 O at 1.50 Å. At a charge of −1 the defect has the localised hole. 72% of its orbital is on one O. The O's bond to W, of 1.90 Å, lengthens by 0.22 Å, its bond to Mg, of 2.10 Å, hardly changes, and its 3 bonds to Ba, of 2.82 to 2.85 Å, lengthen by between 0.01 and 0.11 Å.", "At a charge of 0 it or the atoms near it can rearrange, but the best such structure that was found misses being stable by 0.46 eV where it comes nearest: one O atom nearby moves 1.4 Å, and then has 1 O at 1.50 Å.", "At a charge of −1 the defect can capture an electron from the conduction-band bottom, which frees 3.25 eV. The atoms then move, by 2.9 amu^½ Å in mass-weighted distance, and give 1.18 eV to phonons, so the emission peaks at 2.07 eV. Of that relaxation, 0.36 eV is the correction for the cell's size, mostly for the ions' polarisation beyond it. The motion and its forces are only those within the cell. By the forces that set off that motion, the phonons' mean energy is 49 meV, and so the Huang–Rhys factor is 24. That makes the band 0.57 eV wide at half its height in the cold, and 0.66 eV at 300 K. The two states' parabolas cross 0.91 eV up, which is the classical barrier to capture without light. Any error in HSE06's gap passes into these energies. Stiff modes rule the phonons' mean energy, so the Huang–Rhys factor is a lower bound. The electron is taken from its band's edge, though by this method it first traps itself in this crystal, by 0.35 eV, which would lower the zero-phonon line by as much. In our tests in GaN, this method's emission peaks were 0.15 to 0.9 eV too low.", "With the Fermi level at the valence-band top, Mg on Ba's site and a distant vacancy of Mg together cost 1.2 eV less, so there this vacancy may turn into such a pair. By this method a hole also traps itself in the perfect crystal, by 0.46 eV, so no more than the rest of its depth binds it to the defect.", "O₂ is taken as no richer than at 1000 K and 1 bar, and all else is at 0 K. With the Fermi level less than 1.41 eV below the conduction-band bottom its energy is below zero, so it would form until it had pushed the Fermi level back."]}, "run_times": {"this_property": ["Our DFT code, HSE06 single point (10 atoms, 4×4×4 k-mesh): 11 s on 16 vCPUs (AMD EPYC).", "Our DFT code, r²SCAN single point with band energies (10 atoms, 5×5×5 k-mesh, bands at 4 k-points): 7 s on 4 vCPUs (Intel Xeon Platinum 8488C).", "Our DFT code, r²SCAN DFPT Γ-point phonons, permittivity and Born charges with their ground state (10 atoms, 4×4×4 k-mesh, further k-points of its own for the field's response): 27 s on 4 vCPUs (AMD EPYC).", "pydefect, finite-size charge corrections, 23 runs: 2 to 4 s each on 4 vCPUs, summing to 62 s.", "Its runs, timed or not, include those on the perfect crystal, and any on an element, but not those behind its hull of competing phases."]}}